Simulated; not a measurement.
{"material": "amorphous Ge₅Te₅₅Se₄₀", "nominal_atomic_percent": {"Ge": 5.0, "Se": 40.0, "Te": 55.0}, "how_its_cells_were_made": "A learned potential (a NEP) cooled 6 melts of about 100 atoms (starting temperature 1200 K) at 0.7 K/ps, under 0.3 GPa, and another, PET-MAD, annealed them. VASP, in r²SCAN+rVV10 without spin, then relaxed each glass's atoms and volume at 0 K. The melts were cooled under a load, which was chosen to bring six trial glasses near their measured densities. So fast a quench leaves more disorder than a real glass has, and the composition may really crystallise or unmix.", "cells": 4, "density": {"method": "The volume that VASP's r²SCAN+rVV10 gave after the learned potential's quench.", "known_error": "It was about 4% under the measured density in 32 chalcogenide glasses and films.", "g_per_cm3": 5.21}, "thermal_conductivity": {"method": "Calculated by the harmonic theory of Allen and Feldman, in r²SCAN+rVV10 without spin, by our plane-wave PAW DFT code. That relaxed each cell's atoms again at its volume, to 0.003 eV/Å, and found its force constants by perturbation theory, at 300 eV and Γ. They were interpolated to 4×4×4 wavevectors, with the long-ranged forces of the Born charges. Those forces are left out in cells 1, 2 and 4, and the levels there are smeared by 0.05 eV. A mode's diffusivity sums its couplings to the others by the heat flux, and we gave that sum's delta function a Gaussian's standard deviation of 0.29 meV, which is four spacings of the lower half of the modes. The modes have Bose–Einstein statistics, and the structure is frozen at every temperature. Anharmonicity, the long free paths of sound waves, any electrons' heat and a film's interfaces are left out.", "known_error": "It usually reads low, and it failed its check on changes. For about 35 chalcogenide glasses and films at room temperature, it gave a median of about 0.75 of the measured value, and 0.6 to 1.15 for eight in ten. Most bulk selenides read about 0.7, as did Ge₂Sb₂Te₅, the best-measured film, while one laboratory's films and two Te-rich glasses mostly read high. It followed the changes among bulk Ge–Ga–Se glasses, but among like tellurides it did worse than assuming none. Other temperatures are unchecked, and many such glasses soften or crystallise below 600 K.", "numerical_tests": "In tests on about ten chalcogenide cells, another k-point moved the value at 300 K by up to 4%, and the recommended 500 eV by about 1% at most. Leaving out the Born charges' forces lowered it by 2 to 6%. VASP's force constants, with our own sum, gave 7% more in one cell. Twice the atoms moved GeSe₂'s by −1 ± 3%.", "cautions": ["Some of these results are doubtful; see the notes after them."], "at_300_k_w_per_m_k": 0.132, "its_standard_error_over_the_cells": 0.002, "by_cell_at_300_k_w_per_m_k": {"1": 0.138, "2": 0.128, "3": 0.129, "4": 0.133}, "thermal_diffusivity_at_300_k_mm2_per_s": 0.11, "by_temperature_w_per_m_k": {"100 K": 0.125, "150 K": 0.129, "200 K": 0.131, "250 K": 0.132, "300 K": 0.132, "400 K": 0.132, "500 K": 0.133, "600 K": 0.133}, "notes_on_the_results": {"cautions": ["In cell 1, some interpolated modes away from Γ are imaginary, and are left out.", "Cell 4: Its response to a field was very uneven, or off by over 10% by the program's estimate, so it was run again without the field."]}}, "minimum_thermal_conductivity": {"method": "Cahill and Pohl's formula, for comparison, with the speeds of sound from Voigt's averages of VASP's r²SCAN+rVV10 elastic constants. For those a learned potential proposed how the ions follow a strain.", "known_error": "It reads high. For about 35 chalcogenides, the value at 300 K was a median 1.3 times the measured one, and 1.1 to 2.1 for eight in ten. Such cells' Young's moduli average about 14% under the measured ones, so the speeds are probably a little low.", "longitudinal_and_transverse_speeds_km_per_s": [2.15, 1.14], "at_300_k_w_per_m_k": 0.23, "at_high_temperature_w_per_m_k": 0.24}, "thermodynamics": {"method": "Our harmonic sums over the same r²SCAN+rVV10 modes of our DFT code, at constant volume.", "known_error": "They weren't checked against measurements. They leave out anharmonicity, expansion, the glass transition and the configurational entropy.", "heat_capacity_j_per_g_k": {"100 K": 0.189, "150 K": 0.211, "200 K": 0.221, "250 K": 0.227, "300 K": 0.23, "400 K": 0.233, "500 K": 0.234, "600 K": 0.235}, "vibrational_entropy_at_300_k_j_per_k_and_mole_of_atoms": 48.2, "zero_point_energy_mev_per_atom": 19.9}, "vibrations": {"method": "Our sums over the same harmonic r²SCAN+rVV10 modes and Allen–Feldman diffusivities of our DFT code, with the cells pooled. A participation ratio is 1 where all atoms share a mode's energy equally.", "known_error": "They weren't checked against measurements. In four cells of various glasses, VASP's wavenumbers agreed within about 5 cm⁻¹ (root mean square). So small a cell describes the lowest band poorly, and overstates a localised mode's participation ratio.", "columns": ["per cent of the modes", "their mean diffusivity in mm²/s", "per cent of the conductivity at 300 K", "their mean participation ratio at Γ", "per cent of the infrared intensity at Γ, by the Born charges of cell 3"], "by_wavenumber_per_cm": {"0 to 20": [4.0, 0.396, 14.7, 0.39, 0.8], "20 to 40": [13.1, 0.242, 29.6, 0.48, 4.0], "40 to 60": [14.6, 0.17, 23.1, 0.47, 7.8], "60 to 80": [14.0, 0.127, 16.4, 0.43, 9.9], "80 to 100": [11.8, 0.082, 8.9, 0.35, 11.4], "100 to 120": [7.5, 0.049, 3.4, 0.22, 12.6], "120 to 140": [5.0, 0.024, 1.1, 0.11, 9.9], "140 to 160": [5.4, 0.017, 0.8, 0.1, 7.2], "160 to 180": [6.0, 0.018, 0.9, 0.1, 8.3], "180 to 200": [6.1, 0.012, 0.7, 0.08, 8.6], "200 to 220": [4.6, 0.007, 0.3, 0.05, 4.2], "220 to 240": [2.3, 0.003, 0.1, 0.04, 0.5], "240 to 260": [1.9, 0.002, 0.0, 0.04, 5.5], "260 to 280": [2.3, 0.003, 0.1, 0.04, 7.7], "280 to 300": [1.2, 0.003, 0.0, 0.04, 0.9], "300 to 320": [0.4, 0.0, 0.0, 0.03, 0.7]}}, "notes_on_the_results": {"remarks": ["2 melts gave no relaxation. The relaxation stalled."]}, "run_times": ["r²SCAN+rVV10 relaxation, perturbation theory and Allen–Feldman sums in our DFT code, 3 runs (100 atoms): 2,632 to 3,002 s each on 16 vCPUs (AMD EPYC).", "r²SCAN+rVV10 relaxation, perturbation theory with a field and Allen–Feldman sums in our DFT code, 2 runs (100 atoms): 2,733 to 2,808 s each on 16 vCPUs (AMD EPYC)."]}